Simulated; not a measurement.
{"formula": "C18H8F6N2", "space_group": "P2_1/c", "property": "refractive index and optical absorption", "method": {"name": "r²SCAN+rVV10 by independent particles, moved to HSE06's gap, without excitons, local fields, phonons or spin–orbit coupling", "program": "dft", "known_error": "In our tests on three crystals of molecules or rare-gas atoms the refractive index was 6 to 9% too high, partly because their relaxed cells are denser than the measured ones."}, "notes": ["Local fields, which are strong in a molecule or a molecular ion, would lower the index most along its bonds, and can halve the birefringence.", "The onsets rest on HSE06's gap, which is too narrow in such crystals, and leave out excitons, which lower a real edge and so take back much of that error, or reverse it. In our two tests, that gap lay 0.3 and 0.4 eV above the measured edge of absorption.", "Coordinates of k are in the reciprocal axes of the conventional cell.", "The remaining notes are on the crystal's structure and ground state.", "In a crystal of molecules, the gap in r²SCAN+rVV10 was typically 35 to 45% narrower than by G₀W₀ in our tests."], "values": {"refractive_index_at_long_wavelengths": 1.81, "electronic_permittivity": 3.29, "refractive_index_at_589_nm": 1.92, "refractive_index_at_589_nm_by_polarisation": {"along b": 1.79, "at 15° from a": 1.81, "at 42° from c": 2.13}, "birefringence_at_long_wavelengths": 0.219, "birefringence_at_589_nm": 0.345, "abbe_number": 7.8, "onset_of_direct_absorption_at_1_per_μm_eV": 3.06, "onset_above_band_gap_eV": 0.0, "onset_of_direct_absorption_at_10_per_μm_eV": 3.08, "direct_absorption_at_589_nm_per_μm": 0, "efficiency_of_an_ideal_solar_cell_0.5_μm_thick_by_direct_absorption_percent": 3.7}, "structure": {"cell": {"a": 7.763, "b": 11.68, "c": 8.821, "beta": 117.58}, "sites": [["C", "4e", 0.0882, 0.0205, 0.0587], ["C", "4e", 0.1348, 0.5735, 0.8298], ["C", "4e", 0.1641, 0.0201, 0.2459], ["C", "4e", 0.1928, 0.6767, 0.0947], ["C", "4e", 0.2193, 0.0672, 0.0038], ["C", "4e", 0.2138, 0.5723, 0.0067], ["C", "4e", 0.2738, 0.1132, 0.3421], ["C", "4e", 0.3212, 0.0208, 0.6024], ["C", "4e", 0.3497, 0.1138, 0.5185], ["H", "4e", 0.0554, 0.6479, 0.759], ["H", "4e", 0.2981, 0.1863, 0.2787], ["H", "4e", 0.3812, 0.0207, 0.7404], ["H", "4e", 0.4322, 0.1871, 0.5902], ["N", "4e", 0.3354, 0.1058, 0.9711], ["F", "4e", 0.0221, 0.7309, 1.0007], ["F", "4e", 0.2029, 0.6535, 0.2478], ["F", "4e", 0.3332, 0.7551, 0.1225]], "relaxed_in": "r²SCAN+rVV10", "starting_structure": "a measured one from the Crystallography Open Database"}, "ground_state": {"method": "r²SCAN+rVV10", "program": "dft", "energy_above_hull_meV_per_atom": 329, "magnetic_order": "none"}, "notes_on_the_results": {"notes": ["Every transition is moved up by 0.67 eV, which makes the least direct gap 3.06 eV, as in HSE06. That is also its band gap.", "The transition across r²SCAN+rVV10's least direct gap, at the zone-boundary point k = (0, 0.5, 0.5), is allowed: its Kane energy 2|p|²/m is 1.32 eV, as a mean over polarisations. Several states lie at each end, and the Kane energy is summed over those at one end.", "Some polarisation reaches 1 per μm at 3.06 eV, and at 3.56 eV all of them do, a spread of 0.49 eV. The first polarisation lies at 55° from c and the last at 28° from a, 89° apart.", "Up to 10 eV, the mean ε₂, smoothed by 0.1 eV, has 7 peaks, of which the lowest in energy and the most prominent are 3.4 at 3.3 eV, 3.1 at 5.0 eV, 4.9 at 6.1 eV and 1.7 at 8.7 eV.", "Sunlight (AM1.5G) offers 1.5 mA/cm² above the band gap of 3.06 eV, of which a film 500 nm thick on a mirror, with no reflection at its front, absorbs 1.5. With only the radiative loss of a perfect absorber with that gap, a film's efficiency would be 3.7%.", "The remaining notes are on the crystal's structure and ground state.", "Its volume ends 7% smaller than in the measured structure from which it began. The calculation leaves out thermal and zero-point expansion."]}, "run_times": {"this_property": ["HSE06 single point with band energies (68 atoms, 20 k-points, bands at 6 k-points): 1.7 min on 32 vCPUs (Intel Xeon).", "r²SCAN+rVV10 single point with independent-particle optics (68 atoms, 24 k-points, 300 bands, k·p interpolation between the k-points): 89 s on 16 vCPUs (Intel Xeon).", "r²SCAN+rVV10 single point with independent-particle optics (68 atoms, 24 k-points, 1 k-point for the optics, 89 empty bands): 23 s on 16 vCPUs (AMD EPYC).", "Together these used 83 vCPU-minutes."]}}